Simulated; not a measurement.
{"formula": "CoP3", "space_group": "Im-3", "property": "point defect", "of": {"defect": "C on P's site"}, "method": {"name": "r²SCAN supercell at one k-point, searched from several starting structures in PBEsol, corrected for its size, and set against HSE06's band edges", "program": "VASP 6.6.1, with our DFT code for the band edges and the permittivity, and pydefect 0.10.1 for the correction", "known_error": "Twenty-four acceptors' levels were 0.26 eV from measured ones on average, and mostly too deep; formation energies were 0.5 eV off for Schottky and Frenkel pairs, nearly all in halides, and a like calculation of neutral oxygen vacancies was 0.8 eV off; those tests had no host whose gap r²SCAN closes."}, "notes": ["This method can miss carriers that trap themselves on low-spin Co in its oxides, so it may miss one on Co here, and a shallow level may in truth be deep."], "caution": "Some of these results are doubtful; see the notes after them.", "structure": {"cell": {"a": 7.69}, "sites": [["Co", "8c", 0.25, 0.25, 0.25], ["P", "24g", 0, 0.1455, 0.3478]], "relaxed_in": "r²SCAN", "starting_structure": "a measured one from the Crystallography Open Database"}, "values": {"host_band_gap_eV": 0.19, "stable_charges": [0, -1], "transition_levels": [{"charges": "0/-1", "above_valence_band_eV": 0.01, "below_conduction_band_eV": 0.18, "kind": "shallow acceptor"}], "formation_energy_with_fermi_level_at_valence_band_top_eV": {"0": 2.43, "-1": 2.44}, "formation_energy_with_fermi_level_in_mid_gap_eV": 2.34, "growth_for_these_energies": {"favours_the_defect": "most", "chemical_potentials_from_elements_at_0_K_eV": {"C": 0.0, "P": -0.49}, "in_equilibrium_with": ["elemental C", "solid CoP₂ from the Materials Project"]}}, "ground_state": {"method": "r²SCAN", "program": "our DFT code", "energy_above_hull_meV_per_atom": 0, "magnetic_order": "none"}, "notes_on_the_results": {"notes": ["Charges from +1 to −1 were calculated, in a supercell of 64 atoms whose images lie 10.9 Å apart. There, at one mean-value k-point, away from Γ, VASP relaxed eight defect structures with PBEsol, and then, with r²SCAN, the best at each charge that the defect held. A relaxation stops, often at its first step in the second functional, once it is predicted to gain under 4 meV more in the first or 8 meV in the second, and that gain is counted. One that runs out of steps may have up to 50 meV left. The size correction (after Kumagai and Oba) uses a static permittivity of 16.8, from our DFT code's perturbation theory with r²SCAN. That functional gives this crystal next to no gap, so the permittivity is a rough one, from a coarse k-mesh that avoids the points of high symmetry, and with the response to a field in HSE06.", "Aligned by the mean electrostatic potential, HSE06's valence-band top lies 0.15 eV below r²SCAN's, and its conduction-band bottom 0.15 eV above r²SCAN's, whose bands overlap by 0.11 eV with the supercell's settings. Since its bands meet or nearly do, r²SCAN's edges needn't be the same states as HSE06's, so whatever rests on them is rough. Unless it is said below, a deep level stays put while those edges move, so its depth changes by that edge's shift.", "The level (0/−1) is shallow: no deeper state of its hole was found by a search that began in PBEsol, and a hydrogen-like model with a calculated band mass of 0.16 free-electron masses binds it by under 0.01 eV.", "At a charge of −1, it has 2 P at 1.91 to 1.99 Å and 2 Co at 2.22 Å, where P had 2 Co at 2.22 Å and 2 P at 2.24 to 2.34 Å.", "With so narrow a gap in r²SCAN the bands are far from parabolic, so the band mass is rough, and so is a shallow level's depth. Only the nearest neighbours are listed, so longer bonds may be left out. HSE06 may make the gap of a non-magnetic compound of Co far too wide, as it does pyrite's by over 1 eV, so levels may lie nearer one edge or both than is given. The edges' error also passes into the formation energies of charged states, and of those with a shallow or localised carrier.", "The remaining notes are on the crystal's structure and ground state.", "The ground state's bands, in r²SCAN, touch or overlap only slightly, and that functional can close a real gap."]}, "run_times": {"this_property": ["Our DFT code, r²SCAN single point (16 atoms, 4×4×4 k-mesh): 7 s on 4 vCPUs (AMD EPYC).", "Our DFT code, HSE06 single point with band energies, 2 runs (16 atoms, 4×4×4 k-mesh): 35 s (bands at 1 k-point) and 47 s (bands at 2 k-points) on 16 vCPUs (AMD EPYC).", "Our DFT code, r²SCAN single point with band energies (16 atoms, 5×5×5 k-mesh, bands at 4 k-points): 6 s on 4 vCPUs (AMD EPYC).", "Our DFT code, r²SCAN DFPT permittivity and Born charges with their ground state (16 atoms, 32 k-points): 5.9 min on 4 vCPUs (AMD EPYC).", "Our DFT code, HSE06 DFPT permittivity and Born charges with their ground state (16 atoms, 32 k-points): 19 min on 16 vCPUs (AMD EPYC).", "Our DFT code, r²SCAN DFPT Γ-point phonons with their ground state (16 atoms, 32 k-points): 17 min on 16 vCPUs (AMD EPYC).", "pydefect, finite-size charge corrections, 7 runs: 2 to 3 s each on 4 vCPUs, summing to 18 s.", "Its runs, timed or not, include those on the perfect crystal, and any on an element, but not those behind its hull of competing phases."]}}